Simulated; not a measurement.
{"formula": "PbSe2", "space_group": "C2/m", "property": "band gap", "method": {"name": "HSE06, without phonons or spin–orbit coupling, but for the values that name the coupling", "program": "dft", "known_error": "In our tests on 56 compounds of Tl, Pb or Bi, HSE06 without spin–orbit coupling missed the measured gap by 0.5 eV on average, and was usually too wide."}, "notes": ["HSE06's band edges were sought on its k-mesh, at points where the ground state's bands lie at or near their edges, and where its own levels pointed to a narrower gap. So a place that symmetry doesn't fix is usually taken from those bands, and is only rough.", "The change that spin–orbit coupling makes to the gap is from HSE06 made self-consistent with it.", "In our tests on 16 gaps under 4 eV, HSE06 with the coupling was 0.2 eV narrower than measured on average, and it can be 1 eV narrower in an ionic crystal.", "Coordinates of k are in the reciprocal axes of the conventional cell."], "caution": "The crystal's structure or ground state is in some doubt; see the notes after the results.", "structure": {"cell": {"a": 10.171, "b": 4.447, "c": 8.493, "beta": 110.53}, "sites": [["Pb", "4i", 0.2, 0, 0.2301], ["Se", "4i", 0.1231, 0, 0.5349], ["Se", "4i", 0.4898, 0, 0.1355]], "relaxed_in": "r²SCAN+rVV10", "starting_structure": "a calculated one from the Alexandria database"}, "values": {"band_gap_eV": 1.04, "gap_type": "indirect", "valence_top_at": "near k = (0.98, 0.15, −0.5)", "conduction_bottom_at": "near k = (0.93, 0, −0.6)", "least_direct_gap_eV": 1.12, "least_direct_gap_at": "near k = (0.95, 0, −0.63)", "band_gap_with_spin_orbit_eV": 0.88, "gap_type_with_spin_orbit": "indirect, but nearly direct", "least_direct_gap_with_spin_orbit_eV": 0.91}, "ground_state": {"method": "r²SCAN+rVV10", "program": "dft", "energy_above_hull_meV_per_atom": 98, "band_gap_eV": 0.64, "band_gap_with_spin_orbit_eV": 0.52, "magnetic_order": "none"}, "notes_on_the_results": {"notes": ["At their nearest, the two edges' k-points lie 0.24 Å⁻¹ apart.", "The coupling changes the ground state's gap by at most a third, and on average narrows its direct gaps by under a third of the least one, so the bands are taken not to be inverted by it.", "The remaining notes are on the crystal's structure and ground state.", "Another structure of this formula, one from the Materials Project in space group I4/mcm, lies 68 meV per atom below the crystal."]}, "run_times": {"this_property": ["HSE06 single point with band energies, 2 runs (6 atoms): 14 s (64 k-points, bands at 6 k-points) and 22 s (100 k-points, bands at 7 k-points) on 16 vCPUs (AMD EPYC).", "HSE06+SOC single point with band energies (6 atoms, 64 k-points, bands at 4 k-points): 1.7 min on 16 vCPUs (AMD EPYC).", "Together these used 37 vCPU-minutes."]}}